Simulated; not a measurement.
{"formula": "Y6Mg5Au", "space_group": "Cmmm", "property": "Bader charges", "method": {"name": "r²SCAN, with Bader's analysis of the density", "program": "our DFT code", "known_error": "In our tests on over 100 crystals, our DFT code's and VASP's mean charges of an element differed by 0.01 e in the median, and by about 0.3 e at most, in perchlorates, where our DFT code's match a calculation with all the electrons."}, "notes": ["Sites are numbered by element in the order of the structure's list, and are given only where an element's atoms differ by 0.05 e or more.", "A Bader charge is not an oxidation state: in a salt it's usually smaller, and in an alloy it also counts how the atoms share the space.", "Our own script averages the atoms' charges, and gives any maximum of the density on a bond between two like atoms of a non-metal or metalloid to those atoms.", "Electrons between the atoms, as in an electride, count as an atom's unless the density has a maximum there.", "The values leave out spin–orbit coupling."], "values": {"mean_charges_e": {"Y": 1.16, "Mg": -0.84, "Au": -2.75}, "charges_of_unlike_sites_e": {"Y1": 1.26, "Y2": 1.11, "Mg1": -0.94, "Mg2": -0.8, "Mg3": -0.83}, "mean_basin_volumes_Å3": {"Y": 22.0, "Mg": 29.4, "Au": 41.9}}, "structure": {"cell": {"a": 5.342, "b": 16.042, "c": 7.481}, "sites": [["Y", "4k", 0, 0, 0.2636], ["Y", "8n", 0, 0.3405, 0.2569], ["Mg", "2b", 0.5, 0, 0], ["Mg", "4i", 0, 0.1699, 0], ["Mg", "4j", 0, 0.1762, 0.5], ["Au", "2c", 0.5, 0, 0.5]], "relaxed_in": "r²SCAN", "starting_structure": "a calculated one from the Alexandria database"}, "ground_state": {"method": "r²SCAN", "program": "our DFT code", "energy_above_hull_meV_per_atom": 34, "magnetic_order": "none"}, "run_times": {"this_property": ["Our DFT code, r²SCAN single point with Bader charges (12 atoms, 270 k-points): 7 s on 16 vCPUs (AMD EPYC)."]}}